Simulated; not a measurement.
{"formula": "Cu2O(SO4)", "space_group": "C2/m", "property": "relaxed structure and ground state", "method": {"name": "r²SCANh", "program": "dft", "in_general": "The crystal is relaxed with density functional theory in a plane-wave PAW code, using r²SCANh, a hybrid of r²SCAN with a tenth of exact exchange, with spin. DFT starts from a learned potential's guess (PET-MAD or PET-OMat) where that lies near the starting structure, and from the starting structure too where the guess goes far. A few collinear magnetic orders are tried wherever a moment survives, and the relaxation keeps the starting symmetry unless such an order lowers it. All this is at 0 K, for perfectly ordered crystals, without zero-point energy, spin–orbit coupling, a Hubbard U or long-range dispersion forces. Here r²SCAN relaxes each crystal first and searches its magnetic orders. r²SCANh then relaxes it again on a coarser k-mesh, and its energy is corrected to the usual mesh by the change that r²SCAN shows between the two. That leaves an error of about 2 meV per atom in an insulator, and up to 20 in a metal. Where both functionals give a crystal no moments and a gap of over 0.15 eV, and r²SCAN shows that the coarser mesh displaces its structure, that is corrected in the same way."}, "caution": "Some of these results are doubtful; see the notes after them.", "values": {"volume_Å3_per_atom": 11.85, "density_g_per_cm3": 4.19, "formation_energy_eV_per_atom": -1.154, "band_gap_eV": 2.65, "least_direct_gap_eV": 2.65, "magnetic_order": "antiferromagnetic", "net_spin_moment_μB_per_formula_unit": 0.0, "largest_atomic_spin_moment_μB": 0.72}, "structure": {"cell": {"a": 9.351, "b": 6.289, "c": 7.642, "beta": 122.46}, "sites": [["Cu", "4e", 0.25, 0.25, 0], ["Cu", "4i", 0.071, 0, 0.2179], ["S", "4i", 0.4002, 0, 0.685], ["O", "4i", 0.1506, 0, 0.0215], ["O", "4i", 0.2948, 0, 0.4584], ["O", "4i", 0.3017, 0, 0.781], ["O", "8j", 0.0117, 0.3083, 0.7494]], "relaxed_in": "r²SCANh", "starting_structure": "a measured one from the Crystallography Open Database", "before_relaxation": {"space_group": "C2/m", "cell": {"a": 9.37, "b": 6.319, "c": 7.639, "beta": 122.34}, "sites": [["Cu", "4e", 0.25, 0.25, 0], ["Cu", "4i", 0.0721, 0, 0.2182], ["S", "4i", 0.3976, 0, 0.6843], ["O", "4i", 0.1514, 0, 0.0217], ["O", "4i", 0.2947, 0, 0.4593], ["O", "4i", 0.2962, 0, 0.7768], ["O", "8j", 0.0084, 0.3094, 0.7502]]}}, "measured": ["Measured at an unlisted temperature: a = 9.370 Å, b = 6.319 Å, c = 7.639 Å and β = 122.34° (Effenberger, Monatshefte für Chemie - Chemical Monthly, 1985; COD 9009694). The relaxed volume is 0.8% smaller. In the measured cell, the relaxed fractional coordinates put every atom within 0.05 Å of its measured place."], "notes_on_the_results": {"notes": ["Relaxed Cu₂O(SO₄): space group C2/m, 16 atoms in the primitive cell, 11.85 Å³ per atom, 4.19 g/cm³", "Neighbours: Cu1 has 6 O (2 at 1.88, 2 at 2.05 and 2 at 2.53 Å) [CuO₆ octahedron, uneven bonds, angles 79 to 101°]. Cu2 has 5 O at 1.89 to 2.15 Å [distorted CuO₅ trigonal bipyramid]. S has 4 O (1 at 1.45, 1 at 1.46 and 2 at 1.49 Å). O1 has 4 Cu (2 at 1.88, 1 at 1.89 and 1 at 2.00 Å). O2 has 1 S at 1.46 Å and 1 Cu at 1.90 Å (S–O–Cu 147°). O3 has 1 S at 1.45 Å and 2 Cu at 2.53 Å. O4 has 1 S at 1.49 Å and 2 Cu at 2.05 and 2.15 Å. The shortest Cu–Cu distance is 2.85 Å.", "Formation energy: −1.154 eV per atom, from fcc Cu (space group Fm-3m), orthorhombic S₈ (space group Fddd) and O₂ molecules.", "Magnetism: antiferromagnetic, with no net moment. Spins are parallel out to 2.85 Å, and opposed in half of the Cu1–Cu2 pairs at 2.98 Å and in all of the Cu1–Cu1 pairs at 3.14 Å. The spins form (010) layers 1.6 Å apart, two up and two down. The moments within atomic spheres, whose radii are about 0.4 of each atom's shortest bond and so grow with it, are Cu1 ±0.72; Cu2 ±0.72; O1 ±0.17; O4 ±0.05 and ±0.02 μB. r²SCAN searched the magnetic orders from 15 collinear starts, and its best with opposed spins was then relaxed in r²SCANh, as were parallel spins. In r²SCANh it lies 2.5 meV per Cu below them. In r²SCAN itself, the best order with opposed spins lies 11.7 meV per Cu below parallel spins.", "This order shifts atoms by up to 0.01 Å, which is averaged out in the structure above.", "r²SCAN had relaxed the crystal to 11.91 Å³ per atom.", "Band gap (r²SCANh): 2.65 eV, direct. That is in the zone of the magnetic cell, which is twice as large as the crystal's primitive cell and folds its bands. On this structure r²SCAN's gap is 1.10 eV, and its least direct gap is 1.11 eV."]}, "run_times": {"this_calculation": ["r²SCAN single point, 9 runs: from 8 s (16 atoms, 36 k-points, spin-polarised) to 27 s (16 atoms, 60 k-points, spin-polarised, light settings) on 4 vCPUs, summing to 2.7 min.", "r²SCAN single point, 17 runs (spin-polarised): from 5 s (32 atoms, 36 k-points, light settings) to 24 s (32 atoms, 100 k-points) on 16 vCPUs, summing to 2.9 min.", "r²SCAN relaxation, 3 runs (spin-polarised): from 16 s (32 atoms, 24 k-points, 7 steps) to 20 s (16 atoms, 100 k-points, 8 steps) on 16 vCPUs, summing to 53 s.", "r²SCANh single point, 2 runs (spin-polarised): 31 s (16 atoms, 36 k-points) and 62 s (32 atoms, 18 k-points) on 16 vCPUs (AMD EPYC).", "PBEsol+U single point, 4 runs (spin-polarised): from 9 s (16 atoms, 16 k-points) to 26 s (32 atoms, 8 k-points) on 4 vCPUs (Intel Xeon), summing to 66 s.", "PBEsol+U search for the lowest filling of the orbitals, 2 runs (spin-polarised, light settings): 44 s (32 atoms, 8 k-points) and 65 s (16 atoms, 16 k-points) on 4 vCPUs (Intel Xeon).", "r²SCANh single point, 2 runs (spin-polarised): 2.3 min (16 atoms, 36 k-points) and 7.2 min (32 atoms, 18 k-points) on 16 vCPUs (Intel Xeon).", "r²SCANh relaxation, 2 runs (spin-polarised, 6 steps): 68 s (16 atoms, 36 k-points) and 2.4 min (32 atoms, 18 k-points) on 16 vCPUs (AMD EPYC).", "r²SCAN single point with band energies, 3 runs (32 atoms, 100 k-points, spin-polarised): from 44 s (bands at 10 k-points) to 82 s (bands at 62 k-points) on 16 vCPUs, summing to 3.1 min.", "r²SCANh single point with band energies (32 atoms, 24 k-points, bands at 4 k-points, spin-polarised): 1.8 min on 16 vCPUs (AMD EPYC).", "Together these used 6.5 vCPU-hours."]}}